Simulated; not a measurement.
{"formula": "Ni2CoV2O8", "space_group": "Cmce", "property": "band gap and magnetic moments under pressure", "method": {"name": "r²SCAN+U (U = 2.4 eV on Ni, 2.3 eV on Co and 1 eV on V), from cells of slightly less and more volume with the shape and atoms relaxed, at 0 K", "program": "dft", "known_error": "In our tests of r²SCAN on nine mostly stiff crystals without moments, the gap's dE/d ln V was on average 1.0 eV from the measured one and its dE/dP 7 meV per GPa, though a soft crystal's error per GPa can be many times that, and those tests say nothing of a magnet's slopes."}, "notes": ["The remaining notes are on the crystal's structure and ground state.", "In our tests on oxides, the gap in r²SCAN with a U missed measured ones by 0.5 eV on average, and was about as often too wide as too narrow.", "r²SCAN+U can choose the wrong magnetic order, or give one to a crystal that really has none."], "caution": "The crystal's structure or ground state is in some doubt; see the notes after the results.", "values": {"gap_slope_with_pressure_meV_per_GPa": -16.6, "gap_slope_with_log_volume_eV": 2.3, "least_direct_gap_slope_with_log_volume_eV": 2.19, "log_moment_slope_with_log_volume": -0.01, "hydrostatic_bulk_modulus_GPa": 138}, "structure": {"cell": {"a": 5.971, "b": 11.384, "c": 8.273}, "sites": [["Ni", "8e", 0.25, 0.1303, 0.25], ["Co", "4a", 0, 0, 0], ["V", "8f", 0, 0.1247, 0.6177], ["O", "8f", 0, 0.0006, 0.7523], ["O", "8f", 0, 0.2481, 0.2291], ["O", "16g", 0.2311, 0.1194, 0.4982]], "relaxed_in": "r²SCAN+U (U = 2.4 eV on Ni, 2.3 eV on Co and 1 eV on V)", "starting_structure": "a guess, made by putting other elements into another crystal's structure, and relaxing or resizing it with learned potentials"}, "ground_state": {"method": "r²SCAN+U", "program": "dft", "energy_above_hull_meV_per_atom": 0, "band_gap_eV": 2.54, "magnetic_order": "ferromagnetic", "kind_of_order_is_decided_in_this_method": false}, "notes_on_the_results": {"notes": ["With 2% less and more volume (steps of 0.02 in ln V), and the shape and atoms relaxed, in the same magnetic order, the pressure changes by +2.87 and −2.65 GPa, which is a bulk modulus of 138 GPa. Each 1% of volume changes a by 0.38%, b by 0.30% and c by 0.32%.", "The r²SCAN+U gap changes by −46 meV when squeezed and by +46 meV when stretched, so dE/d ln V is 2.30 eV and dE/dP is −16.6 meV per GPa.", "The least direct gap changes by −43 meV when squeezed and by +44 meV when stretched, so its dE/d ln V is 2.19 eV and its dE/dP is −15.8 meV per GPa.", "The integral of the spin density's size, which is 0.55 μB per atom, changes by +0.03% when squeezed and by −0.03% when stretched, so d ln m/d ln V is −0.01. The net moment doesn't change.", "The remaining notes are on the crystal's structure and ground state.", "The magnetic order is undecided, since the lowest states are too close to rank with confidence."]}, "run_times": {"this_property": ["r²SCAN+U relaxation in a fixed cell, 6 runs (26 atoms, 160 k-points, spin-polarised): from 26 s (1 step) to 93 s (5 steps) on 16 vCPUs (AMD EPYC), summing to 6.2 min.", "r²SCAN+U single point with band energies, 3 runs (26 atoms, 160 k-points, bands at 40 k-points, spin-polarised): 33 to 43 s each on 16 vCPUs (AMD EPYC), summing to 1.9 min.", "Together these used 2.2 vCPU-hours."]}}